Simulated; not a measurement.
{"formula": "HfPd6Au2", "space_group": "C2/m", "property": "Bader charges", "method": {"name": "r²SCAN, with Bader's analysis of the density", "program": "our DFT code", "known_error": "In our tests on over 100 crystals, our DFT code's and VASP's mean charges of an element differed by 0.01 e in the median, and by about 0.3 e at most, in perchlorates, where our DFT code's match a calculation with all the electrons."}, "notes": ["Sites are numbered by element in the order of the structure's list, and are given only where an element's atoms differ by 0.05 e or more.", "A Bader charge is not an oxidation state: in a salt it's usually smaller, and in an alloy it also counts how the atoms share the space.", "Our own script averages the atoms' charges, and gives any maximum of the density on a bond between two like atoms of a non-metal or metalloid to those atoms.", "Electrons between the atoms, as in an electride, count as an atom's unless the density has a maximum there.", "The values leave out spin–orbit coupling."], "values": {"mean_charges_e": {"Hf": 1.93, "Pd": -0.18, "Au": -0.43}, "charges_of_unlike_sites_e": {"Pd1": -0.15, "Pd2": -0.36, "Pd3": -0.03}, "mean_basin_volumes_Å3": {"Hf": 12.2, "Pd": 15.8, "Au": 18.0}}, "structure": {"cell": {"a": 8.871, "b": 4.062, "c": 8.354, "beta": 108.09}, "sites": [["Hf", "2a", 0, 0, 0], ["Pd", "4i", 0.0044, 0, 0.3289], ["Pd", "4i", 0.3371, 0, 0.1115], ["Pd", "4i", 0.3376, 0, 0.4465], ["Au", "4i", 0.3267, 0, 0.7728]], "relaxed_in": "r²SCAN", "starting_structure": "a calculated one from the Alexandria database"}, "ground_state": {"method": "r²SCAN", "program": "our DFT code", "energy_above_hull_meV_per_atom": 28, "magnetic_order": "none"}, "notes_on_the_results": {"notes": ["The remaining notes are on the crystal's structure and ground state.", "The crystal lies 28 meV per atom above another structure of this formula, one built by analogy with a form of ZrPd₆Au₂, in space group P4_2/mnm."]}, "run_times": {"this_property": ["Our DFT code, r²SCAN single point with Bader charges (9 atoms, 675 k-points): 34 s on 16 vCPUs (Intel Xeon)."]}}